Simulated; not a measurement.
{"formula": "Hf2Fe3Ir", "space_group": "P6_3/mmc", "property": "plasma frequency and Fermi velocity", "method": {"name": "r²SCAN", "program": "The DFT code and BoltzTraP2 26.3.1", "known_error": "In our tests on 28 metals, its plasma frequencies missed the measured ones by 13% in the median and were mostly too high, most of all in the magnets Fe and FeSn, at 1.7 and 2.6 times the measured."}, "notes": ["BoltzTraP2 interpolated the bands from 105 irreducible k-points. The sums over the Fermi surface are at 300 K, without spin–orbit coupling. The plasma frequency is Drude's, unscreened. All electrons are taken to have one mean free path λ, which isn't calculated. Correlations that make electrons heavier are left out.", "These are the figures of the magnetic order that is given, and can change much with that order.", "The remaining notes are on the crystal's structure and ground state.", "r²SCAN puts the magnetic metals Cr, Fe and Co too low in energy beside many of their compounds, so one that has been made can seem unstable, most of all where that element is among its competing phases.", "r²SCAN can give a metal moments that are too large, or that the real one lacks, and can choose the wrong order."], "structure": {"cell": {"a": 4.951, "c": 8.391}, "sites": [["Hf", "4f", "1/3", "2/3", 0.0644], ["Fe", "6h", 0.8281, 0.6562, 0.25], ["Ir", "2a", 0, 0, 0]], "relaxed_in": "r²SCAN", "starting_structure": "a calculated one from the Alexandria database"}, "values": {"plasma_frequency_eV": 3.05, "rms_fermi_velocity_1e5_m_per_s": 3.32, "resistivity_times_mean_free_path_1e-16_ohm_m2": 18.4, "lowest_plasma_frequency_eV": 3.02, "highest_plasma_frequency_eV": 3.06, "resistivity_times_mean_free_path_along_best_axis_1e-16_ohm_m2": 16.7, "resistivity_times_mean_free_path_along_worst_axis_1e-16_ohm_m2": 19.3}, "ground_state": {"method": "r²SCAN", "program": "dft", "energy_above_hull_meV_per_atom": 38, "magnetic_order": "antiferromagnetic"}, "notes_on_the_results": {"notes": ["The plasma frequency is 3.06 eV in the ab plane and 3.02 along c, with a root mean square of 3.05. On their own k-mesh, these sums have 0.48 states per eV and atom at the Fermi level.", "The resistivity times λ is 19.3 × 10⁻¹⁶ Ω m² in the ab plane and 16.7 along c, with a harmonic mean of 18.4."]}, "run_times": {"this_property": ["r²SCAN single point with band energies, 3 runs (12 atoms, 600 k-points, spin-polarised): from 35 s (bands at 56 k-points) to 92 s (bands at 320 k-points) on 16 vCPUs (AMD EPYC), summing to 2.8 min.", "BoltzTraP2, band interpolation and Boltzmann transport, 2 runs (12 atoms, 14 bands): 5 s (56 irreducible k-points) and 6 s (105 irreducible k-points) on 4 vCPUs (AMD EPYC).", "Together these used 46 vCPU-minutes."]}}